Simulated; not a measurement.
{"formula": "MgPd3Sb", "space_group": "P2/m", "property": "orbital make-up of the electronic states", "method": {"name": "r²SCAN, with Löwdin's projections of the states", "program": "our DFT code", "known_error": "In our tests on 61 crystals, our DFT code and VASP agreed within 0.05 eV on a centre and 1 point on a share nine times in ten, but another choice of orbitals often changes a share by 10 to 60% of itself, and typically moves a centre by 0.1 eV, or by 0.3 for an early metal's d and 0.7 for a metal's p."}, "notes": ["Our DFT code projects the states on free atoms' orbitals, made orthogonal by Löwdin's method, and our own script averages over energy, so counts and shares are approximate.", "A shell's centre is the mean energy of the middle 80% of its filled states, over all its element's atoms, and its marks are the means around their 10% and 90% points. Its count includes its share of the bonds, so a formally empty shell has one too.", "Energies are from the Fermi level, and states are counted down to −12 eV, or −17 for Sb 5s and Sb 5p. A shell may have gaps between its marks, so its centre is a mean and needn't be a level. Weight in a distant band can pull a mark far out, and the centre too.", "Densities of states are of both spins, and are converged to about 5%, except beside narrow peaks and in dips. Those at the Fermi level are averaged over about 0.1 eV, so beside a steep edge they take in its tail.", "The rest of the states lies in shells that aren't named, such as most elements' outer s, or in no orbital, as between the atoms. Most metals' empty p shells aren't projected on, so their neighbours' counts and shares take in part of that weight.", "These states are calculated without spin–orbit coupling, which would split Sb 5p."], "values": {"filled_shells": {"Pd 4d": {"electrons_per_atom": 9.5, "centre_eV": -3.04, "lower_mark_eV": -4.8, "upper_mark_eV": -1.5}, "Sb 5s": {"electrons_per_atom": 1.6, "centre_eV": -9.97, "lower_mark_eV": -11.3, "upper_mark_eV": -3.3}, "Sb 5p": {"electrons_per_atom": 3.5, "centre_eV": -3.8, "lower_mark_eV": -6.0, "upper_mark_eV": -0.7}}, "states_at_the_fermi_level_per_eV_per_atom": 0.34, "mean_states_per_eV_per_atom_in_ranges_from_the_fermi_level": {"−1.5 to 0 eV": 0.53, "−0.3 to 0 eV": 0.36, "0 to 0.3 eV": 0.29, "0 to 1.5 eV": 0.33}, "shares_at_the_fermi_level_percent": {"Pd 4d": 41, "Sb 5p": 27, "Sb 5s": 4, "the rest": 27}, "states_at_the_fermi_level_per_eV_per_atom_of_its_element": {"Pd 4d": 0.23, "Sb 5s": 0.076, "Sb 5p": 0.47}}, "structure": {"cell": {"a": 5.449, "b": 4.145, "c": 8.433, "beta": 107.45}, "sites": [["Mg", "2m", 0.1724, 0, 0.8466], ["Pd", "1b", 0, 0.5, 0], ["Pd", "1e", 0.5, 0.5, 0], ["Pd", "2m", 0.3315, 0, 0.1836], ["Pd", "2n", 0.0936, 0.5, 0.3488], ["Sb", "2n", 0.4089, 0.5, 0.6626]], "relaxed_in": "r²SCAN", "starting_structure": "a calculated one from the Alexandria database"}, "ground_state": {"method": "r²SCAN", "program": "our DFT code", "energy_above_hull_meV_per_atom": 87, "magnetic_order": "none"}, "notes_on_the_results": {"notes": ["Within 1.5 eV of the Fermi level the density of states, per eV and atom and averaged over about 0.1 eV, is highest (0.93) at the lower end of that range. Within 1.5 eV of the Fermi level it is lowest (0.27) at the upper end of that range."]}, "run_times": {"this_property": ["Our DFT code, r²SCAN single point with density of states (10 atoms, 315 k-points, 1,664-point k-mesh for the density of states): 63 s on 16 vCPUs (Intel Xeon)."]}}